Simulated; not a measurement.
{"formula": "Nb5Si2Sb", "space_group": "I4/mcm", "property": "relaxed structure and formation energy", "method": {"name": "r²SCAN", "program": "dft", "known_error": "On alloys and other crystals with few anions or none in our tests, it missed measured formation enthalpies by 0.05 eV per atom and volumes by 1.5% on average. Its competing phases and elements may have used any of our builds. Put on one zero, their energies agreed within 0.13 meV per atom in nine of ten, but about one magnetic run in fifty ended in another state."}, "notes": ["A learned potential took the relaxation's first steps, and DFT finished it. No distortion of lower symmetry was looked for, except any that an order of spins or orbitals brings, so the crystal may be unstable against one.", "The values with spin–orbit coupling rest on a further run, with no atom moved. All the others leave it out.", "The hull is built from a list of measured and predicted phases of these elements, in the same method. Most of those were relaxed by a learned potential and then loosely by DFT, which in a few left the potential's cell as it was.", "In our tests the cohesive energies of 22 transition metals missed by 0.4 eV per atom on average, and a compound carries its elements' errors in proportion.", "The states at the Fermi level are averaged over about 0.1 eV.", "A label such as Nb1 counts that element's sites, in the structure's order.", "The formation energy is relative to bcc Nb, diamond Si and rhombohedral Sb.", "Our list of phases has no other structure of this formula, so none was compared."], "values": {"formation_energy_eV_per_atom": -0.604, "energy_above_hull_meV_per_atom": 16, "cohesive_energy_eV_per_atom": 6.11, "band_gap_eV": 0.0, "states_at_fermi_level_per_eV_per_atom": 0.49, "unenhanced_sommerfeld_coefficient_mJ_per_K2_per_mol_of_atoms": 1.16, "density_g_per_cm3": 7.78, "volume_Å3_per_atom": 17.13, "magnetic_order": "none", "formation_energy_with_spin_orbit_eV_per_atom": -0.605, "band_gap_with_spin_orbit_eV": 0.0, "states_at_fermi_level_with_spin_orbit_per_eV_per_atom": 0.5, "dimensions_of_bonding": 3, "is_polar": false, "nearest_neighbours_Å": {"Si–Si": 2.48, "Nb–Si": 2.62, "Nb–Sb": 2.84}, "neighbours": {"Nb1": "4 Si at 2.64 Å, 2 Sb at 3.03 Å and 8 Nb at 3.05 Å", "Nb2": "3 Si (1 at 2.62 and 2 at 2.63 Å), 2 Sb at 2.84 Å and 11 Nb at 3.05 to 3.57 Å", "Si": "1 Si at 2.48 Å and 8 Nb (2 at 2.62, 4 at 2.63 and 2 at 2.64 Å)", "Sb": "10 Nb (8 at 2.84 and 2 at 3.03 Å)"}, "lowest_mixture_of_other_formulas": [{"formula": "Nb5Si3", "space_group": "I4/mcm", "share_of_atoms": 0.545, "formation_energy_eV_per_atom": -0.738, "structure_is_from": "the Materials Project"}, {"formula": "Nb4SiSb2", "space_group": "I4/mcm", "share_of_atoms": 0.318, "formation_energy_eV_per_atom": -0.528, "structure_is_by_analogy": true}, {"formula": "Nb3Sb", "space_group": "Pm-3n", "share_of_atoms": 0.136, "formation_energy_eV_per_atom": -0.364, "structure_is_from": "the Materials Project"}], "energy_above_that_mixture_meV_per_atom": 16}, "structure": {"cell": {"a": 6.731, "c": 12.103}, "sites": [["Nb", "4c", 0, 0, 0], ["Nb", "16l", 0.1625, 0.6625, 0.1423], ["Si", "8h", 0.3696, 0.8696, 0], ["Sb", "4a", 0, 0, 0.25]], "relaxed_in": "r²SCAN", "before_relaxation": {"source": "a calculated one from the Alexandria database", "space_group": "I4/mcm", "cell": {"a": 6.765, "c": 12.143}, "sites": [["Nb", "4c", 0, 0, 0], ["Nb", "16l", 0.1615, 0.6615, 0.1423], ["Si", "8h", 0.3685, 0.8685, 0], ["Sb", "4a", 0, 0, 0.25]]}}, "notes_on_the_results": {"notes": ["The relaxed crystal is itself among the listed phases, one from Alexandria.", "No lower state came from starting with parallel spins."]}, "run_times": {"relaxation_and_ground_state": ["The learned potential PET-MAD, first guess at the structure, which DFT may not use (16 atoms): 11 s on 4 vCPUs (AMD EPYC).", "r²SCAN single point, 4 runs (16 atoms): from 11 s (147 k-points, light settings) to 19 s (147 k-points, spin-polarised, light settings) on 4 vCPUs (AMD EPYC), summing to 61 s.", "r²SCAN single point (16 atoms, 392 k-points): 9 s on 16 vCPUs (AMD EPYC).", "r²SCAN relaxation (16 atoms, 147 k-points, 6 steps): 11 s on 16 vCPUs (AMD EPYC).", "r²SCAN single point with band energies (16 atoms, 200 k-points, bands at 90 k-points): 11 s on 16 vCPUs (AMD EPYC).", "r²SCAN single point with density of states (16 atoms, 75 k-points, 600-point k-mesh for the density of states): 10 s on 16 vCPUs (AMD EPYC).", "r²SCAN+SOC single point with density of states (16 atoms, 75 k-points, 600-point k-mesh for the density of states): 24 s on 16 vCPUs (AMD EPYC).", "Together these used 22 vCPU-minutes."]}}